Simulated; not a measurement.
{"formula": "MgIn4SnSe8", "space_group": "R3m", "property": "Bader charges", "method": {"name": "r²SCAN+rVV10, with Bader's analysis of the density", "program": "our DFT code", "known_error": "In our tests on over 100 crystals, our DFT code's and VASP's mean charges of an element differed by 0.01 e in the median, and by about 0.3 e at most, in perchlorates, where our DFT code's match a calculation with all the electrons."}, "notes": ["Sites are numbered by element in the order of the structure's list, and are given only where an element's atoms differ by 0.05 e or more.", "A Bader charge is not an oxidation state: in a salt it's usually smaller, and in an alloy it also counts how the atoms share the space.", "Our own script averages the atoms' charges, and gives any maximum of the density on a bond between two like atoms of a non-metal or metalloid to those atoms.", "Electrons between the atoms, as in an electride, count as an atom's unless the density has a maximum there.", "The values leave out spin–orbit coupling."], "values": {"mean_charges_e": {"Mg": 1.65, "In": 1.22, "Sn": 1.03, "Se": -0.95}, "charges_of_unlike_sites_e": {"In1": 1.1, "In2": 1.26, "Se1": -0.85, "Se2": -1.05, "Se3": -1.05, "Se4": -0.83}, "mean_basin_volumes_Å3": {"Mg": 7.2, "In": 18.5, "Sn": 21.0, "Se": 34.3}}, "structure": {"cell": {"a": 8.138, "c": 19.693}, "sites": [["Mg", "3a", 0, 0, 0], ["In", "3a", 0, 0, 0.2416], ["In", "9b", 0.17, 0.83, 0.4549], ["Sn", "3a", 0, 0, 0.6271], ["Se", "3a", 0, 0, 0.3793], ["Se", "3a", 0, 0, 0.8666], ["Se", "9b", 0.1627, 0.8373, 0.7134], ["Se", "9b", 0.1756, 0.8244, 0.2001]], "relaxed_in": "r²SCAN+rVV10", "starting_structure": "a calculated one from the Alexandria database"}, "ground_state": {"method": "r²SCAN+rVV10", "program": "our DFT code", "energy_above_hull_meV_per_atom": 66, "magnetic_order": "none"}, "run_times": {"this_property": ["Our DFT code, r²SCAN+rVV10 single point with Bader charges (14 atoms, 6×6×6 k-mesh): 33 s on 16 vCPUs (AMD EPYC)."]}}